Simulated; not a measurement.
{"formula": "Li3Tm3ZrS8", "space_group": "R-3m", "property": "orbital make-up of the electronic states", "method": {"name": "r²SCAN, with Löwdin's projections of the states", "program": "our DFT code", "known_error": "In our tests on 61 crystals, our DFT code and VASP agreed within 0.05 eV on a centre and 1 point on a share nine times in ten, but another choice of orbitals often changes a share by 10 to 60% of itself, and typically moves a centre by 0.1 eV, or by 0.3 for an early metal's d and 0.7 for a metal's p."}, "notes": ["Our DFT code projects the states on free atoms' orbitals, made orthogonal by Löwdin's method, and our own script averages over energy, so counts and shares are approximate.", "A shell's centre is the mean energy of the middle 80% of its filled states, over all its element's atoms, and its marks are the means around their 10% and 90% points. Its count includes its share of the bonds, so a formally empty shell has one too.", "Energies are from the valence-band top, and states are counted down to −17 eV. A shell may have gaps between its marks, so its centre is a mean and needn't be a level. Weight in a distant band can pull a mark far out, and the centre too.", "The shares of the highest filled and the lowest empty state are means over any states that are degenerate with them. Those within 0.3 eV can differ, since a flatter band nearby can outweigh that state.", "The rest of the states lies in shells that aren't named, such as most elements' outer s, or in no orbital, as between the atoms. Most metals' empty p shells aren't projected on, so their neighbours' counts and shares take in part of that weight.", "The d shell of Tm is wide enough to take in part of the neighbours' states, so its weight in the filled states can be too high.", "The remaining notes are on the crystal's structure and ground state.", "Tm is calculated as trivalent, with its 4f electrons held in the core, so their moment and levels are left out. Its PAW file is pslibrary's, regenerated with an added f projector that was set by agreement with VASP.", "Tm's empty 4f level may really lie below the conduction band, and narrow the gap.", "The gap in r²SCAN is typically 20 to 30% too narrow, by our tests."], "structure": {"cell": {"a": 7.653, "c": 18.418}, "sites": [["Li", "9d", 0.5, 0, 0.5], ["Tm", "9e", 0.5, 0, 0], ["Zr", "3a", 0, 0, 0], ["S", "6c", 0, 0, 0.251], ["S", "18h", 0.1602, 0.8398, 0.0798]], "relaxed_in": "r²SCAN", "starting_structure": "a calculated one from the Alexandria database"}, "values": {"filled_shells": {"Tm 5d": {"electrons_per_atom": 1.8, "centre_eV": null, "lower_mark_eV": null, "upper_mark_eV": -1.3}, "Zr 4d": {"electrons_per_atom": 2.5, "centre_eV": null, "lower_mark_eV": null, "upper_mark_eV": -1.6}, "S 3p": {"electrons_per_atom": 4.8, "centre_eV": -1.93, "lower_mark_eV": -3.3, "upper_mark_eV": -0.7}}, "shares_within_0.3_eV_of_the_valence_band_top_percent": {"S 3p": 96, "Tm 5d": 1, "the rest": 2}, "shares_within_0.3_eV_of_the_conduction_band_bottom_percent": {"Zr 4d": 48, "Tm 5d": 31, "S 3p": 13, "the rest": 9}, "shares_of_the_highest_filled_state_percent": {"S 3p": 98, "the rest": 2}, "shares_of_the_lowest_empty_state_percent": {"Zr 4d": 44, "Tm 5d": 36, "S 3p": 13, "the rest": 7}}, "ground_state": {"method": "r²SCAN", "program": "our DFT code", "energy_above_hull_meV_per_atom": 1, "magnetic_order_without_4f_moments": "none"}, "notes_on_the_results": {"notes": ["Part of Tm 5d lies far down, among the s bands, which pull its lower mark down to −11.6 eV, and can pull its centre too, which comes out at −3.54 eV, so neither is given as a value.", "Part of Zr 4d lies far down, among the s bands, which pull its lower mark down to −9.6 eV, and can pull its centre too, which comes out at −3.06 eV, so neither is given as a value."]}, "run_times": {"this_property": ["Our DFT code, r²SCAN single point with density of states (15 atoms, 4×4×4 k-mesh, 9×9×9 k-mesh for the density of states): 14 s on 16 vCPUs (Intel Xeon)."]}}